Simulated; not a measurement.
{"property": "capture of carriers at a defect's level", "host": "α-Al₂O₃", "formula": "Al2O3", "space_group": "R-3c", "defect": "Cu on a site of Al", "symbol": "Cu_Al", "level": "(-1/-2)", "series": ["Capture at the levels of Cu_Al in α-Al₂O₃", "Capture at the (-1/-2) level of Cu_Al in α-Al₂O₃, alone and with a neighbouring defect", "Capture at the (-1/-2) level of defects on a site of Al in α-Al₂O₃", "Capture at the (-1/-2) level of Cu on a cation's site, in several hosts"], "method": "Every value is calculated by DFT, and not measured, in our plane-wave PAW DFT code. Each is under its method's name: the screened hybrid HSE06; DD-r²SCAN, which is r²SCAN with a share of 1/ε∞ = 0.322 of unscreened exact exchange; the middle-range hybrid HISS; or plain r²SCAN, whose gap is too narrow. The cell has 190 sites, on r²SCAN's lattice, with one mean-value k-point and smooth cutoffs centred on 510 eV (HSE06 and HISS) and 540 eV (DD-r²SCAN and r²SCAN). Each charge's start came from a search of many sites, shapes and spins in r²SCAN and HSE06. HSE06 relaxed those starts. To find two states that a downhill path joins, one charge's structure is then given the other charge and relaxed. Each method relaxed both states at those spins, and followed each along the line through the minima, with closed shells kept unpolarised. Lower electronic states were searched for at both minima's structures, and not at the other points. The points take a looser SCF tolerance than the default, which moved a test's energy by under 0.2 meV. Where the carrier leaves its orbital on the defect, the difference of the two curves is extended as a straight line. Levels have Kumagai and Oba's correction (Phys. Rev. B 89, 195205), and count from that method's own band edges. The ions beyond the cell are added, as a second vibration that a point charge displaces, to the relaxation energies, Huang–Rhys factors, light, barriers and cross-sections. Cross-sections follow Alkauskas, Yan and Van de Walle (Phys. Rev. B 90, 075202), on each method's anharmonic curves. All take HSE06's electron–phonon coupling with the bands within 26 meV of the edge, uncorrected for the cell's charge, and a point charge's Sommerfeld factor at HSE06's harmonic mean mass. That analysis is by our own code. There is no spin–orbit coupling, dispersion term, vibrational entropy or narrowing of the gap by vibrations.", "lab_check": {"result": "This kind missed most of the marks that were set before it was compared with measurements. Only its levels passed. The figures are HSE06's, mostly for Si, Ge and GaN, and no gate oxide or silicon nitride was checked.", "levels": "Passed in HSE06 and DD-r²SCAN, and missed in the other two. 55 of 57 were found, and missed by 0.13 eV on average (10% of the gap), and by up to 0.67. DD-r²SCAN's missed by 0.13, HISS's by 0.18 and r²SCAN's by 0.28. Differences within a host missed by 0.14 eV, which is 90% of their mean size, though those over 0.2 eV had the right sign in 93% of pairs. The only three in oxides (Ga₂O₃ and ZnO) were all about 0.4 eV too shallow (34 to 71% of their depth). HSE06's gaps of GaN and AlN are 8% too narrow, and the other hybrids' 5 to 16% too wide. Oxides' gaps may be further off.", "relaxation_energies": "Missed. 20 were too large by 0.17 eV on average (53% of the measured mean), as an offset and not a factor, and the other hybrids' were larger still. In GaN about 0.07 eV of that comes from how the measured ones are defined. Changes within a host were good to 28%, and those over 0.1 eV had the right sign in 96% of pairs. Ten phonon energies were 37% too low, largely as they leave out the ions beyond the cell.", "light": "Missed. All 16 energies were too low, by 0.45 eV on average (17%; DD-r²SCAN's missed by 12% and HISS's by 11%) and by up to 1.3 in ZnO, though changes over 0.2 eV within a host all had the right sign. Ten widths in GaN were within 11% on average, but their order was unreliable.", "cross_sections": "Missed badly. 30 of 44 got a value. The 16 that release under three times their relaxation energy were off by a median factor of 10, and by up to 10⁵. The other 14 were off by a median factor of about 6,000, and by up to 10¹⁰ or more, nearly all too low, as were all 7 at attractive centres.", "barriers": "Missed. The cross-sections' own had a value for only 11, which missed by 0.02 eV on average, or as much as their size. Of the 16 classical barriers on the curves, 8 were under 0.1 eV, and the rest were 0.12 to 2.3 eV. So a high barrier or a small cross-section here doesn't show that the real capture is slow."}, "known_error": "A random sample, of 69 levels of 25 defects, was repeated in HSE06 in a cell about twice as large, at one k-point. In gaps over 2 eV the levels moved by 0.3% of the gap on average, the relaxation energies by 1.5% of their mean and the barriers by 5% of theirs. In narrower gaps those were 1.3%, 7% and 27%, the last mostly in a few cases. Cross-sections typically moved under twofold, but at worst by over 10⁵ (in Ge). By the later, fuller set of those repeats, about one in nine distances between the minima, and one in seven Huang–Rhys factors, moved by 10% or more. Searching 26 crossings in all coordinates changed their barriers by about 20% of their mean, and lowered 5 by over 0.1 eV. In a small cell, VASP's HSE06 repeated 172 sums of the two relaxation energies to 0.3% of their mean in the wider gaps, and to 0.5% in the narrower. In one more it ended in another electronic state, and was 55% higher. A barrier that rests on an extended curve is rough. Searching 47 defects again, with three times the random moves, found a state that was over 0.1 eV lower at 5 of their 154 stable charges (3%), all in oxides.", "definitions": "Q is the mass-weighted distance along the straight line from the higher charge's minimum (x = 0) to the lower's (x = 1). A charge's relaxation energy is its energy at the other's structure above its own minimum. Its phonon energy is from the cell's curvature along Q about that minimum, and its Huang–Rhys factor counts the phonons in its relaxation. A barrier on the curves is the least classical energy at which the two states meet, with the carrier at its band's edge. Tunnelling or a crossing off the line can make a real activation energy far lower, and a repulsive centre's field adds to it. Marcus's is (released − λ)²/4λ, for the mean relaxation energy λ, where the two are within twofold. A capture is inverted if it releases more than the final charge's relaxation energy. Light's energies are vertical ones, between the level and that band's edge. They're given where they lie in the gap and both charges keep the carrier on the defect, and don't show that it glows. A width is at half height, for a Gaussian. It takes one vibration along the line for all those in the cell, and so is narrower than they would give wherever soft and stiff ones both take part. A cross-section is for direct capture by many phonons alone, into one final structure, and is the coefficient over √(3kT/m), with the density-of-states mass. It leaves out capture through excited or hydrogen-like states, other vibrations, Auger capture and light, so a real one can be far larger. The carrier is taken to be in its band, though many oxides trap holes by themselves. A host's atom between the sites, with an empty site beside it, has sometimes just swung aside by about 1 Å, with its bonds whole. A small v is a vacancy.", "band_gap_eV": {"HSE06": 8.11, "DD-r²SCAN": 10.15, "HISS": 9.45, "r²SCAN": 7.15}, "level_above_valence_band_eV": {"HSE06": 5.1, "DD-r²SCAN": 6.48, "HISS": 5.66, "r²SCAN": 4.3}, "distance_between_the_minima_u½Å": {"HSE06": 3.78, "DD-r²SCAN": 3.65, "HISS": 3.77, "r²SCAN": 3.97}, "longest_move_of_an_atom_Å": {"HSE06": 0.43, "DD-r²SCAN": 0.41, "HISS": 0.43, "r²SCAN": 0.46}, "part_of_each_relaxation_energy_from_ions_beyond_the_cell_eV": 0.39, "states": [{"charge": -1, "net_spin_μB": 1, "structure_in_HSE06": "One Cu lies on a 6-fold site of Al, with 6 O at 1.91 to 2.17 Å.", "relaxation_energy_eV": {"HSE06": 1.6, "DD-r²SCAN": 1.65, "HISS": 1.66, "r²SCAN": 1.56}, "phonon_energy_meV": {"HSE06": 32, "DD-r²SCAN": 34, "HISS": 33, "r²SCAN": 31}, "Huang_Rhys_factor": {"HSE06": 41.0, "DD-r²SCAN": 41.0, "HISS": 42.0, "r²SCAN": 41.0}}, {"charge": -2, "net_spin_μB": 0, "structure_in_HSE06": "One Cu lies 0.52 Å from a 6-fold site of Al, with 6 O at 1.93 to 2.51 Å.", "relaxation_energy_eV": {"HSE06": 1.53, "DD-r²SCAN": 1.59, "HISS": 1.62, "r²SCAN": 1.5}, "phonon_energy_meV": {"HSE06": 25, "DD-r²SCAN": 26, "HISS": 26, "r²SCAN": 24}, "Huang_Rhys_factor": {"HSE06": 49.0, "DD-r²SCAN": 49.0, "HISS": 51.0, "r²SCAN": 50.0}}], "electron_capture": {"reaction": "Cu_Al(-1) + e⁻ → Cu_Al(-2)", "centre": "repulsive", "energy_released_eV": {"HSE06": 3.01, "DD-r²SCAN": 3.67, "HISS": 3.78, "r²SCAN": 2.85}, "Marcus's_barrier_eV": {"HSE06": 0.34, "DD-r²SCAN": 0.65, "HISS": 0.7, "r²SCAN": 0.28}, "emitted_light_eV": {"HSE06": 1.48, "DD-r²SCAN": 2.08, "HISS": 2.16, "r²SCAN": 1.35}, "its_width_at_0_K_eV": {"HSE06": 0.62, "DD-r²SCAN": 0.64, "HISS": 0.64, "r²SCAN": 0.61}, "absorbed_light_that_frees_the_carrier_eV": {"HSE06": 4.61, "DD-r²SCAN": 5.32, "HISS": 5.44, "r²SCAN": 4.41}, "direct_multiphonon_cross_section_at_300_K_cm²": {"HSE06": 9.3e-23, "DD-r²SCAN": "under 1e-24", "HISS": "under 1e-24", "r²SCAN": 2.8e-22}, "in_HSE06": {"coupling_eV_per_u½Å": 0.014, "coupling_taken_at": "Cu_Al(-1)", "Sommerfeld_factor_at_300_K": 0.011, "coefficient_at_300_K_cm³_per_s": 1.8e-15, "cross_section_cm²": {"150 K": 6.2e-24, "450 K": 6.6e-22}, "its_activation_energy_near_300_K_eV": 0.12}}, "hole_capture": {"reaction": "Cu_Al(-2) + h⁺ → Cu_Al(-1)", "centre": "attractive", "energy_released_eV": {"HSE06": 5.1, "DD-r²SCAN": 6.48, "HISS": 5.66, "r²SCAN": 4.3}, "barrier_rests_on_an_extended_curve_in": "HSE06, DD-r²SCAN, HISS and r²SCAN", "barrier_on_the_curves_eV": {"DD-r²SCAN": "over 2.5", "HISS": "over 2.5"}, "Marcus's_barrier_eV": {"HSE06": 2.0, "DD-r²SCAN": "over 2.5", "HISS": 2.46, "r²SCAN": 1.25}, "emitted_light_eV": {"HSE06": 3.5, "DD-r²SCAN": 4.83, "HISS": 4.01, "r²SCAN": 2.74}, "its_width_at_0_K_eV": {"HSE06": 0.61, "DD-r²SCAN": 0.62, "HISS": 0.62, "r²SCAN": 0.59}, "absorbed_light_that_frees_the_carrier_eV": {"HSE06": 6.63, "DD-r²SCAN": 8.07, "HISS": 7.29, "r²SCAN": 5.8}, "doubts_on_the_cross_section": "In HSE06 the capture releases over three times its relaxation energy, where one vibration gives far too little, and other routes usually take over. An attractive centre often captures much faster through its hydrogen-like states.", "direct_multiphonon_cross_section_at_300_K_cm²": {"HSE06": "under 1e-24", "DD-r²SCAN": "under 1e-24", "HISS": "under 1e-24", "r²SCAN": 4.3e-24}, "in_HSE06": {"coupling_eV_per_u½Å": 0.032, "coupling_taken_at": "Cu_Al(-1)", "Sommerfeld_factor_at_300_K": 31.0}}, "agreement_between_methods": {"the_level_lies": {"in the gap's upper half": "HSE06, DD-r²SCAN, HISS and r²SCAN"}, "the_lower_barrier_on_the_curves_is": {"the electron's": "HSE06, DD-r²SCAN, HISS and r²SCAN"}, "the_electron's_capture_is": {"inverted": "HSE06, DD-r²SCAN, HISS and r²SCAN"}, "the_hole's_capture_is": {"inverted": "HSE06, DD-r²SCAN, HISS and r²SCAN"}, "range_of_λ_among_the_hybrids_as_percent_of_its_mean": 5}, "atoms_in_HSE06": {"orbital_that_takes_the_carrier": "By Löwdin's projections at x = 0.5 and one k-point, which can make like atoms differ, it has 77% on Cu1 (mostly d) and 8% on O1 (mostly p), and 0% on the half of the atoms that is furthest from the defect.", "bonds_and_near_distances_that_change_most_Å_from_-1_to_-2": ["O4–Cu1 2.048 → 2.508", "O5–Cu1 2.157 → 2.508", "O6–Cu1 2.166 → 2.507", "Al2–O8 2.005 → 2.100", "Al3–O7 2.010 → 2.100", "O4–Al1 1.950 → 1.863"], "columns": "atom | place at x = 0, in Å from the defect's middle | move to x = 1, in Å | moments at x = 0 and 1, in μB | Bader charges likewise", "nearest_atoms": ["Cu1 | 0.00 0.00 0.00 | 0.01 0.01 0.43 | 0.78 0.00 | 1.29 0.69", "O1 | 0.77 1.57 0.79 | 0.07 0.15 0.00 | 0.07 0.00 | -1.61 -1.66", "O2 | 1.03 -1.49 0.80 | 0.04 -0.08 -0.01 | 0.02 0.00 | -1.65 -1.66", "O3 | -1.81 -0.12 0.80 | -0.08 -0.01 -0.01 | 0.02 0.00 | -1.65 -1.66", "O4 | -0.74 -1.27 -1.43 | -0.04 -0.06 -0.11 | 0.06 0.00 | -1.64 -1.71", "O5 | -0.73 1.35 -1.51 | -0.02 0.00 -0.02 | 0.02 0.00 | -1.67 -1.71", "O6 | 1.55 -0.01 -1.51 | 0.01 0.00 -0.02 | 0.01 0.00 | -1.67 -1.71", "Al1 | 0.02 0.03 -2.67 | -0.01 -0.02 0.10 | 0.00 0.00 | 2.59 2.59", "Al2 | -2.36 -1.34 -0.55 | 0.07 0.02 -0.04 | 0.00 0.00 | 2.59 2.59", "Al3 | 0.01 2.72 -0.58 | 0.00 -0.06 -0.01 | 0.00 0.00 | 2.59 2.59", "O7 | 0.73 4.04 0.75 | 0.00 0.07 0.00 | 0.00 0.00 | -1.72 -1.72", "O8 | -3.88 -1.40 0.76 | -0.03 -0.02 0.00 | 0.00 0.00 | -1.72 -1.72"]}, "curves_in_HSE06": {"columns": "x | Q in u½Å | the cell's energy in eV above its own minimum, of Cu_Al(-1) | of Cu_Al(-2). Brackets mark a point that the curve leaves out, as one charge's electrons are changing their state there or before it, and a dash one that wasn't obtained.", "points": ["-0.99 | -3.73 | 2.634 | 5.580", "-0.76 | -2.88 | 1.434 | 4.115", "-0.53 | -2.02 | 0.634 | 2.939", "-0.30 | -1.15 | 0.187 | 2.029", "0.00 | 0.00 | 0.000 | 1.137", "0.25 | 0.95 | 0.100 | 0.622", "0.50 | 1.89 | 0.360 | 0.271", "0.75 | 2.84 | 0.736 | 0.067", "1.00 | 3.78 | 1.202 | 0.000", "1.36 | 5.15 | (1.973) | 0.139", "1.75 | 6.63 | – | 0.599", "2.15 | 8.14 | – | 1.396", "2.58 | 9.74 | – | 2.597"]}, "host_crystal": {"primitive_cell_Å": ["-4.7596 0.0000 0.0000", "2.3798 -4.1219 0.0000", "-2.3798 1.3740 4.3321"], "supercell_matrix": [[-2, -3, -1], [0, 2, -1], [3, 0, -1]], "nearest_image_Å": 12.7, "means_over_directions_in_r²SCAN": {"optical_permittivity": 3.1, "static_permittivity": 10.1, "mean_longitudinal_optical_phonon_meV": 108}, "masses_of_one_band_and_valley_in_HSE06": {"electron": {"density_of_states": 0.38, "harmonic_mean": 0.38}, "hole": {"density_of_states": 2.1, "harmonic_mean": 0.9}}}, "run_times": ["HSE06 relaxation and search for lower electronic states in our DFT code, 3 runs (190 atoms): 18 to 37 s each on one H100.", "HSE06 in our DFT code: both charges' relaxations, the points of both curves, and the searches for lower electronic states (190 atoms): 161 s on one H100.", "HSE06 relaxation of the perfect supercell, and band edges in the primitive cell, in our DFT code (190 atoms): 22 s on one H200.", "HSE06 electron–phonon couplings with the band edges in our DFT code (190 atoms): 83 s on one H100.", "DD-r²SCAN in our DFT code: both charges' relaxations, the points of both curves, and the searches for lower electronic states (190 atoms): 216 s on one H100.", "DD-r²SCAN relaxation of the perfect supercell, and band edges in the primitive cell, in our DFT code (190 atoms): 14 s on one H200.", "HISS in our DFT code: both charges' relaxations, the points of both curves, and the searches for lower electronic states (190 atoms): 209 s on one H100.", "HISS relaxation of the perfect supercell, and band edges in the primitive cell, in our DFT code (190 atoms): 28 s on one H200.", "r²SCAN in our DFT code: both charges' relaxations, the points of both curves, and the searches for lower electronic states (190 atoms): 699 s on 32 vCPUs (AMD EPYC 9755).", "r²SCAN relaxation of the perfect supercell, and band edges in the primitive cell, in our DFT code (190 atoms): 12 s on 32 vCPUs (AMD EPYC)."]}